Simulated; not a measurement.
{"material": "Ir2P", "structure_type": "space group Fm-3m", "space_group": "Fm-3m (225)", "method": "Plane-wave PAW DFT, on a perfect, fully ordered crystal. r²SCAN, PBEsol and RPBE each relaxed it at 0 K within its space group, and searched its primitive cell for a lower electronic or magnetic state. Each keeps its own lattice. The main method is r²SCAN, whose lattice and moments any further method takes, with no such search. Spin–orbit coupling is left out unless it's named. Each film or square line is a flawless single crystal at 295 K, with the bulk's bands, and with walls that are assumed to scatter every electron diffusely. Grain boundaries, liners, surface states and confinement are left out, so the narrowest widths only show that model's limit. It's solved in the relaxation-time approximation, in which each state takes the transport time of the nearest patch of the Fermi surface in the bulk's full Boltzmann solution for scattering by phonons. A mean is over 192 evenly spread orientations, as for long grains in series.", "lab_check": "This model passed its lab check on elemental metals' films. With diffuse faces the main method differed from 16 measured rises in resistivity of thin single-crystal films, of 6 elemental metals and nearly all from one laboratory, by 39% on average (12 too low), where our limit for passing is 50%, and gave about half of the one magnet's. It differed from 12 less certain values by a factor of 1.5 on average. An earlier study of this model missed a stricter limit on more films. Lines are unchecked. No compound has a firm check.", "conventional_cell_by_method": {"r²SCAN": {"a_A": 5.5482}, "PBEsol": {"a_A": 5.5332}, "RPBE": {"a_A": 5.6095}}, "primitive_cell_in_r²SCAN": {"vectors_A": [[0.0, 2.7741, 2.7741], [2.7741, 0.0, 2.7741], [2.7741, 2.7741, 0.0]], "fractional_sites": [["Ir", 0.25, 0.25, 0.25], ["Ir", 0.75, 0.75, 0.75], ["P", 0.0, 0.0, 0.0]]}, "doubts": ["Some of these results are doubtful; see the notes after them."], "largest_difference_from_a_fuller_solution_on_the_Cartesian_axes_at_5_to_20_nm_percent": {"r²SCAN": 0.9, "PBEsol": 0.8, "r²SCAN with spin–orbit coupling": 0.3}, "widths_nm": [2, 3, 4, 5, 7, 10, 15, 20, 30, 50], "mean_resistivity_uohm_cm": {"r²SCAN": {"bulk": 3.78, "film": [21.5, 16.3, 13.6, 11.9, 9.79, 8.12, 6.73, 6.0, 5.24, 4.62], "line": [48.4, 33.7, 26.4, 21.9, 16.8, 12.9, 9.81, 8.26, 6.7, 5.46]}, "PBEsol": {"bulk": 4.19, "film": [22.1, 16.9, 14.1, 12.3, 10.2, 8.54, 7.14, 6.4, 5.64, 5.03], "line": [48.5, 34.0, 26.7, 22.2, 17.1, 13.2, 10.2, 8.62, 7.07, 5.85]}, "r²SCAN with spin–orbit coupling": {"bulk": 4.96, "film": [23.4, 18.0, 15.2, 13.4, 11.2, 9.42, 7.97, 7.21, 6.43, 5.81], "line": [50.1, 35.3, 27.8, 23.3, 18.1, 14.2, 11.0, 9.47, 7.89, 6.64]}}, "least_and_most_of_the_orientations_tried_in_r²SCAN_uohm_cm": {"film": {"5 nm": [9.93, 13.9], "10 nm": [7.13, 9.2], "20 nm": [5.51, 6.56]}, "line": {"5 nm": [18.3, 23.9], "10 nm": [11.1, 13.8], "20 nm": [7.34, 8.71]}}, "by_top_face_in_r²SCAN_uohm_cm": {"(001), with the current along [110]": {"film": {"5 nm": 10.8, "10 nm": 7.48, "20 nm": 5.62}, "line": {"5 nm": 23.5, "10 nm": 13.6, "20 nm": 8.55}}, "(001), with the current at right angles to [110]": {"film": {"5 nm": 10.8, "10 nm": 7.48, "20 nm": 5.62}, "line": {"5 nm": 23.5, "10 nm": 13.6, "20 nm": 8.55}}, "(110), with the current along [1-10]": {"film": {"5 nm": 13.9, "10 nm": 9.2, "20 nm": 6.56}, "line": {"5 nm": 23.5, "10 nm": 13.6, "20 nm": 8.55}}, "(110), with the current at right angles to [1-10]": {"film": {"5 nm": 9.93, "10 nm": 7.13, "20 nm": 5.51}, "line": {"5 nm": 18.5, "10 nm": 11.1, "20 nm": 7.34}}, "(111), with the current along [10-1]": {"film": {"5 nm": 13.3, "10 nm": 8.84, "20 nm": 6.35}, "line": {"5 nm": 23.6, "10 nm": 13.6, "20 nm": 8.55}}, "(111), with the current at right angles to [10-1]": {"film": {"5 nm": 13.3, "10 nm": 8.84, "20 nm": 6.35}, "line": {"5 nm": 22.0, "10 nm": 12.9, "20 nm": 8.32}}}, "no_result": {"RPBE": "Its harmonic phonons have imaginary modes, of up to 1.9i meV, beside which the resistivity has no converged value. With any such modes left out, the bulk's mean came to 5.5 µΩ cm at 295 K, which may be far off."}, "mean_resistivity_of_a_10_nm_line": {"range_across_methods_as_percent_of_their_mean": 9.6, "over_copper's_in_the_same_functional": {"r²SCAN": 1.59, "PBEsol": 1.65, "r²SCAN with spin–orbit coupling": 1.74}}, "mean_resistivity_of_a_5_nm_line": {"range_across_methods_as_percent_of_their_mean": 6.3, "over_copper's_in_the_same_functional": {"r²SCAN": 1.51, "PBEsol": 1.55, "r²SCAN with spin–orbit coupling": 1.61}}, "notes_on_the_results": {"doubts": ["In RPBE the program warned that its phonons hadn't converged with their meshes.", "Its lattice has imaginary harmonic phonons at 295 K in RPBE, of up to 1.9i meV. Whether the real crystal keeps this structure wasn't calculated."]}, "run_times": ["r²SCAN relaxation of the crystal, with a search for lower electronic states, in the DFT code (3 atoms): 28 s on 32 vCPUs (AMD EPYC).", "PBEsol relaxation of the crystal, with a search for lower electronic states, in the DFT code (3 atoms): 17 s on 32 vCPUs (Intel Xeon).", "RPBE relaxation of the crystal, with a search for lower electronic states, in the DFT code (3 atoms): 24 s on 32 vCPUs (Intel Xeon).", "r²SCAN phonons and phonon-limited resistivity, in the DFT code (3 atoms): 503 s on 32 vCPUs (AMD EPYC 9755).", "PBEsol phonons and phonon-limited resistivity, in the DFT code (3 atoms): 200 s on 32 vCPUs (AMD EPYC 9755).", "RPBE phonons and phonon-limited resistivity, in the DFT code (3 atoms): 263 s on 32 vCPUs (AMD EPYC 9755).", "r²SCAN with spin–orbit coupling phonons and phonon-limited resistivity, in the DFT code (3 atoms): 1,645 s on 32 vCPUs (AMD EPYC 9755)."]}